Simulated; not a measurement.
{"formula": "La2Co2In2C", "space_group": "C2/m", "property": "magnetic ground state among collinear orders", "method": {"name": "r²SCAN", "program": "dft", "known_error": "On metals of V to Ni other than oxides and halides in our tests, it told rightly whether a magnet has a net moment or is an antiferromagnet in 82 of 96, made strong magnets' net moments 14% too large on average, and gave moments to 13 of 22 that have no magnetic order. Its competing phases and elements may have used any of our builds. Put on one zero, their energies agreed within 0.13 meV per atom in nine of ten, but about one magnetic run in fifty ended in another state."}, "notes": ["The moments are spins alone, and a site's is that within a sphere whose radius is about 0.4 of its atom's shortest bond.", "r²SCAN puts the magnetic metals Cr, Fe and Co too low in energy beside many of their compounds, so one that has been made can seem unstable, most of all where that element is among its competing phases.", "Plain r²SCAN's moments in the antiferromagnetic metals that we tested were about right where the measured ones are large, but 1 to 2 μB too high where those are about 2 μB or less. Plain r²SCAN also gives moments, small or large, to many metals that have no magnetic order."], "caution": "Some of these results are doubtful; see the notes after them.", "structure": {"cell": {"a": 11, "b": 4.379, "c": 7.418, "beta": 124.93}, "sites": [["La", "4i", 0.4375, 0, 0.1696], ["Co", "4i", 0.1801, 0, 0.2286], ["In", "4i", 0.1789, 0, 0.5894], ["C", "2a", 0, 0, 0]], "relaxed_in": "r²SCAN", "starting_structure": "a calculated one from the Alexandria database"}, "values": {"magnetic_order": "antiferromagnetic", "kind_of_order_is_decided_in_this_method": true, "net_moment_μB_per_formula_unit": 0.0, "site_moments_μB": {"Co": [0.58, -0.58]}, "list_of_orders": [{"order": "the ground state's order (spins opposed in all of the Co–Co pairs at 3.43 Å, all at 4.04 Å and none at 4.94 Å)", "energy_meV_per_magnetic_atom": -4.0}, {"order": "spins opposed in all of the Co–Co pairs at 3.43 Å, all at 4.04 Å and all at 4.94 Å (0.3 μB on Co)", "energy_meV_per_magnetic_atom": -0.3}, {"order": "no moments", "energy_meV_per_magnetic_atom": 0}]}, "ground_state": {"method": "r²SCAN", "program": "dft", "energy_above_hull_meV_per_atom": 112}, "notes_on_the_results": {"notes": ["By their coarse meshes of k-points, the list's energies can be several meV off.", "Spins are opposed in all of the Co–Co pairs at 3.44 Å and in all at 4.03 Å. DFT often gives a metal weak moments that the real one lacks, so this one's may not be real.", "This is the lowest state found from 14 collinear starts. The list's distances and energies, per Co, are from rougher runs with fewer k-points, on the structure relaxed from parallel spins. With the two compared states relaxed and with the full k-points, this state lies 5.2 meV per Co below the state without moments."]}}